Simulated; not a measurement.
{"formula": "Ga2Se5", "space_group": "C2/m", "property": "surface energy and band edges", "of": {"face": "(0 0 1)", "termination": "half a plane of Se, with Se at 0.85 Å and GaSe at 2.94 Å beneath it as cut"}, "method": {"name": "r²SCAN+rVV10 on a slab, with HSE06 for the band edges that are marked so", "program": "dft", "known_error": "In our tests on ten faces, ionisation energies were on average 0.4 eV off in HSE06 and 0.8 in r²SCAN, and up to 1.1 and 1.7 too low (MgO), and seven faces' affinities 0.3 and 0.4 eV off on average, and up to 0.9 and 1.2; the surface energy is untested."}, "notes": ["Layers, chains or molecules can stay where the learned potential left them, with forces under the limit, so the outer atoms' moves are unsure.", "The cut leaves half of one plane on each side, and a face that ends in a whole plane can have very different values.", "The cut breaks 8.5 Se–Se (2.67 Å) bonds per nm², for the two new faces together.", "The slab is bare and stoichiometric. A learned potential (PET-OMat) chose its cut and starting positions, from which r²SCAN+rVV10 relaxed it, with its middle held. A reconstruction may have been missed.", "The remaining notes are on the crystal's structure and ground state.", "The gap in r²SCAN+rVV10 is typically 20 to 30% too narrow, by our tests."], "caution": "Some of these results are doubtful; see the notes after them.", "values": {"surface_energy_J_per_m2": null, "ionisation_energy_eV": 5.65, "electron_affinity_eV": 4.25, "ionisation_energy_hse06_eV": 5.94, "electron_affinity_hse06_eV": 4.09, "gap_at_face_eV": 1.4, "tensile_surface_stress_averaged_over_directions_N_per_m": 0.0, "outer_atoms_move_out_from_slab_middle_A": {"Se": -0.19}}, "structure": {"cell": {"a": 12.459, "b": 3.781, "c": 9.109, "beta": 125.78}, "sites": [["Ga", "4i", 0.3789, 0, 0.6026], ["Se", "2a", 0, 0, 0], ["Se", "4i", 0.1797, 0, 0.6031], ["Se", "4i", 0.4145, 0, 0.115]], "relaxed_in": "r²SCAN+rVV10", "starting_structure": "a calculated one from the Open Quantum Materials Database", "slab": {"atoms": 42, "thickness_A": 22.2, "surface_cell": {"a": 6.51, "b": 7.56, "gamma": 73.1}}}, "ground_state": {"method": "r²SCAN+rVV10", "program": "dft", "energy_above_hull_meV_per_atom": 33, "magnetic_order": "none"}, "notes_on_the_results": {"notes": ["Relaxed in a learned potential, the crystal would itself distort in this face's cell. That may have lowered the surface energy by up to 0.02 J/m², so it isn't given as a value. The slab's free planes may have distorted too, so its other values are less sure.", "The remaining notes are on the crystal's structure and ground state.", "An estimate puts this formula's other structure higher. It rests on a stored DFT result in the DFT code's r²SCAN+D4, shifted by a fit to the scale of the DFT code's r²SCAN+rVV10. Only the shift depends on a structure that a learned potential relaxed."]}, "run_times": {"this_property": ["The learned potential PET-OMat, first guess at the structure, which DFT may not use (7 atoms): 8 s on 4 vCPUs (AMD EPYC).", "The learned potential PET-OMat, screening and relaxations of candidate slabs, 3 runs (at most 128 atoms): from 67 s (1 face) to 4.5 min (14 faces) on 16 vCPUs (AMD EPYC), summing to 6.8 min.", "r²SCAN+rVV10 relaxation in a fixed cell, 6 runs (cell with vacuum): from 18 s (21 atoms, 15 k-points, 4 steps) to 85 s (84 atoms, 6 k-points, 5 steps) on 16 vCPUs (AMD EPYC), summing to 4.5 min.", "r²SCAN+rVV10 single point, 5 runs: from 10 s (7 atoms, 72 k-points) to 39 s (21 atoms, 18 k-points, cell with vacuum) on 4 vCPUs (AMD EPYC), summing to 2.1 min.", "r²SCAN+rVV10 single point, 7 runs: from 7 s (14 atoms, 48 k-points) to 58 s (84 atoms, 6 k-points, cell with vacuum) on 16 vCPUs (AMD EPYC), summing to 3.3 min.", "r²SCAN+rVV10 single point with band energies, 3 runs (cell with vacuum): from 31 s (28 atoms, 18 k-points, bands at 32 k-points) to 2.4 min (84 atoms, 6 k-points, bands at 14 k-points) on 16 vCPUs (AMD EPYC), summing to 3.8 min.", "r²SCAN+rVV10 single point with band energies, 2 runs (7 atoms, bands at 1 k-point): 7 s (54 k-points) and 10 s (108 k-points) on 4 vCPUs (AMD EPYC).", "HSE06 single point with band energies (7 atoms, 108 k-points, bands at 9 k-points): 30 s on 16 vCPUs (Intel Xeon).", "HSE06 single point, 3 runs (cell with vacuum): from 46 s (21 atoms, 8 k-points) to 3.0 min (56 atoms, 4 k-points) on 16 vCPUs (AMD EPYC), summing to 4.7 min.", "Together these used 6.5 vCPU-hours.", "These runs were for 3 cuts of its faces together."]}}